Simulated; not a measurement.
{"formula": "SrMg3Ag9", "space_group": "C2/m", "property": "optical response and colour of a metal", "method": {"name": "r²SCAN", "program": "dft", "known_error": "In our tests on 21 metals, its reflectance near 633 nm missed the measured one by 4 percentage points in the median, but by 19 to 28 in copper, TiN and AuAl₂, and in an earlier test by 38 in VN."}, "notes": ["The spectrum is that of independent particles, without local fields or spin–orbit coupling. The free electrons' damping isn't calculated, but taken as 0.1 eV. The transitions between bands are smeared by 0.1 eV, and their lifetimes, which would smooth peaks and dips, are left out.", "A reflectance is a flat surface's at normal incidence, and the colour is that of its mirror reflection in daylight. They and ε are means over polarisations. The film is free-standing and has that mean ε, and the sunlight is AM1.5G. The sphere is far smaller than the wavelength, and a value for a range is a mean over photon energy.", "r²SCAN puts the filled d bands of Ag too high, so any transitions from them begin too low, in a true metal by some tenths of an eV.", "The lowest plasmon is taken as the first energy at which ε₁ rises through zero with an ε₂ under 2, or under 5 if that zero is sharp. The strongest peak of energy loss can lie far higher."], "values": {"unscreened_plasma_energy_of_free_electrons_eV": 5.7, "least_unscreened_plasma_energy_over_polarisations_eV": 5.47, "polarisation_of_plasmon_and_onset": "none, as they are those of the mean ε", "lowest_plasmon_eV": 7.74, "interband_onset_eV": null, "reflectance_percent": {"450 nm": 83, "550 nm": 85, "633 nm": 86, "650 nm": 86}, "permittivity_at_633_nm": {"ε1": -20, "ε2": 7.8}, "interband_ε2": {"0.5 eV": 105, "0.75 eV": 74, "1 eV": 45, "1.25 eV": 30, "1.5 eV": 18, "2 eV": 6.9, "3 eV": 2.2, "5 eV": 3.8}, "plasmonic_quality_−ε1/ε2_at_633_nm": 2.6, "colour_CIELAB": {"L*": 94, "a*": 0, "b*": 2, "C*": 2}, "sunlight_absorbed_by_an_opaque_piece_percent": 16, "daylight_through_a_10_nm_film_percent": 38, "width_of_hyperbolic_range_eV": 0.0, "absorption_of_a_small_sphere_in_water_um2_per_um3": {"400 to 700 nm": 19, "700 to 1350 nm": 2.0}, "mean_interband_ε2_from_800_to_2500_nm": 50}, "structure": {"cell": {"a": 5.58, "b": 13.652, "c": 7.228, "beta": 111.85}, "sites": [["Sr", "2a", 0, 0, 0], ["Mg", "2d", 0, 0.5, 0.5], ["Mg", "4e", 0.25, 0.25, 0], ["Ag", "2c", 0, 0, 0.5], ["Ag", "8j", 0.1066, 0.3886, 0.2203], ["Ag", "8j", 0.1703, 0.1761, 0.3522]], "relaxed_in": "r²SCAN", "starting_structure": "a calculated one from the Alexandria database"}, "ground_state": {"method": "r²SCAN", "program": "dft", "energy_above_hull_meV_per_atom": 63, "magnetic_order": "none"}, "notes_on_the_results": {"notes": ["The free electrons' plasma energy is 5.70 eV (5.9 at 3° from c, 5.8 along b and 5.5 nearly perpendicular to the bc plane). With the transitions between bands, the lowest plasmon lies at 7.74 eV, where the mean ε₁ rises through zero and ε₂, with the free electrons' part, is 1.4.", "Up to 8 eV, the mean ε₂ of the transitions between bands has a local peak of 3.8 at 5.0 eV. It is already over 1 at 0.3 eV, the lowest energy that is looked at, so no onset is given. A clear window, in which it stays under 1 just above the plasmon, is looked for only where the plasmon lies under 5 eV.", "At 633 nm, depending on the polarisation, the reflectance runs from 85 to 87%, a contrast of 3 points by the unrounded values.", "Between 0.5 and 5 eV, a small sphere of it in water absorbs with its most prominent peak at 3.49 eV, where its cross-section for each volume is 239 μm² per μm³ and ε is −3.4 + 1.3i. The sphere's plasmon needs ε₁ near −3.5 and a small ε₂.", "From 4.15 eV to 4.94 eV, ε₁ is negative for one polarisation and positive for another, and that is the widest of several such stretches. But to count as hyperbolic it has to be larger in size than ε₂ in both, and no such range is 0.05 eV wide. Within that stretch it comes nearest at 4.36 eV, where ε is −0.37 + 3.1i along b and 0.26 + 2.9i at 16° from c."]}, "run_times": {"this_property": ["r²SCAN single point with independent-particle optics (13 atoms, 240 k-points, 187 bands, k·p interpolation between the k-points): 2.3 min on 16 vCPUs (Intel Xeon)."]}}